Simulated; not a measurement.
{"formula": "HfZr2AuN", "space_group": "P4/mmm", "property": "optical response and colour of a metal", "method": {"name": "r²SCAN", "program": "dft", "known_error": "In our tests on 21 metals, its reflectance near 633 nm missed the measured one by 4 percentage points in the median, but by 19 to 28 in copper, TiN and AuAl₂, and in an earlier test by 38 in VN."}, "notes": ["The spectrum is that of independent particles, without local fields or spin–orbit coupling. The free electrons' damping isn't calculated, but taken as 0.1 eV. The transitions between bands are smeared by 0.1 eV, and their lifetimes, which would smooth peaks and dips, are left out.", "A reflectance is a flat surface's at normal incidence, and the colour is that of its mirror reflection in daylight. They and ε are means over polarisations. The film is free-standing and has that mean ε, and the sunlight is AM1.5G. The sphere is far smaller than the wavelength, and a value for a range is a mean over photon energy.", "r²SCAN puts the filled d bands of Au too high, so any transitions from them begin too low, in a true metal by some tenths of an eV.", "The lowest plasmon is taken as the first energy at which ε₁ rises through zero with an ε₂ under 2, or under 5 if that zero is sharp. The strongest peak of energy loss can lie far higher."], "structure": {"cell": {"a": 4.445, "c": 4.389}, "sites": [["Hf", "1a", 0, 0, 0], ["Zr", "2e", 0, 0.5, 0.5], ["Au", "1c", 0.5, 0.5, 0], ["N", "1b", 0, 0, 0.5]], "relaxed_in": "r²SCAN", "starting_structure": "a calculated one from the Alexandria database"}, "values": {"unscreened_plasma_energy_of_free_electrons_eV": 3.89, "least_unscreened_plasma_energy_over_polarisations_eV": 3.67, "polarisation_of_plasmon_and_onset": "none, as they are those of the mean ε", "lowest_plasmon_eV": 3.72, "interband_onset_eV": null, "width_of_clear_window_above_plasmon_eV": 0.0, "reflectance_percent": {"450 nm": 55, "550 nm": 53, "633 nm": 51, "650 nm": 50}, "permittivity_at_633_nm": {"ε1": 9.0, "ε2": 22}, "interband_ε2": {"0.5 eV": 4.0, "0.75 eV": 17, "1 eV": 29, "1.25 eV": 20, "1.5 eV": 17, "2 eV": 22, "3 eV": 15, "5 eV": 6.1}, "colour_CIELAB": {"L*": 78, "a*": 0, "b*": -3, "C*": 3}, "sunlight_absorbed_by_an_opaque_piece_percent": 48, "daylight_through_a_10_nm_film_percent": 20, "width_of_hyperbolic_range_eV": 0.0, "absorption_of_a_small_sphere_in_water_um2_per_um3": {"400 to 700 nm": 13, "700 to 1350 nm": 5.2}, "mean_interband_ε2_from_800_to_2500_nm": 19}, "ground_state": {"method": "r²SCAN", "program": "dft", "energy_above_hull_meV_per_atom": 91, "magnetic_order": "none"}, "notes_on_the_results": {"notes": ["The free electrons' plasma energy is 3.89 eV (4.0 across c and 3.7 along c). The mean ε₁ first rises through zero at 0.63 eV, but with an ε₂ of 16 that is too damped to count as a plasmon. The lowest zero that is sharp, or has little loss, is the plasmon at 3.72 eV. By axis, the lowest plasmons are: 3.71 eV (a zero at 0.64 eV is too damped) across c and 3.74 eV (a zero at 0.60 eV is too damped) along c.", "Up to 8 eV, the mean ε₂ of the transitions between bands has local peaks of 29 at 1.0 eV, 23 at 2.1 eV, 8.7 at 4.4 eV and 11 at 6.6 eV. It is already over 1 at 0.3 eV, the lowest energy that is looked at, so no onset is given. It is over 1 at the plasmon, so no clear window, in which it would stay under 1, opens there.", "At 633 nm, depending on the polarisation, it reflects 51% across c and 49% along c, a contrast of 3 points by the unrounded values.", "Between 0.5 and 5 eV, a small sphere of it in water absorbs with its most prominent peak at 3.56 eV, where its cross-section for each volume is 67 μm² per μm³ and ε is −2.0 + 5.2i for the polarisation that absorbs most. The sphere's plasmon needs ε₁ near −3.5 and a small ε₂.", "From 2.48 eV to 2.78 eV, ε₁ is negative for one polarisation and positive for another, and that is the widest of several such stretches. But to count as hyperbolic it has to be larger in size than ε₂ in both, and no such range is 0.05 eV wide. Within that stretch it comes nearest at 2.64 eV, where ε is −3.4 + 19i across c and 4.7 + 19i along c."]}, "run_times": {"this_property": ["r²SCAN single point with independent-particle optics (5 atoms, 686 k-points, 80 bands, k·p interpolation between the k-points): 48 s on 4 vCPUs (AMD EPYC)."]}}